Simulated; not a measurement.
{"formula": "Cd5Se4S", "space_group": "P3m1", "property": "effective masses", "method": {"name": "r²SCAN+rVV10 without spin–orbit coupling or phonons, as the bare bands' conductivity masses, averaged over each edge's carriers at 300 K", "program": "The DFT code and BoltzTraP2 26.3.1", "known_error": "In our tests against HSE06 with spin–orbit coupling, r²SCAN's mean masses were 8% off for the electrons of 12 semiconductors and 13% off for the holes of nine, which were mostly too light."}, "notes": ["A carrier's mass is the harmonic mean over directions.", "The distance to the next band is the least at one k-point, among the states within 0.1 eV of the edge.", "Spin–orbit coupling splits a degenerate valence top, and can make the holes' density-of-states mass lighter.", "Values are capped at 50 mₑ. A heavier mass is only rough, and the interpolation's noise can make it far too light."], "caution": "The crystal's structure or ground state is in some doubt; see the notes after the results.", "structure": {"cell": {"a": 4.281, "c": 34.916}, "sites": [["Cd", "1a", 0, 0, 0], ["Cd", "1a", 0, 0, 0.1952], ["Cd", "1a", 0, 0, 0.3902], ["Cd", "1a", 0, 0, 0.5934], ["Cd", "1a", 0, 0, 0.7966], ["Cd", "1b", "1/3", "2/3", 0.0934], ["Cd", "1b", "1/3", "2/3", 0.2885], ["Cd", "1b", "1/3", "2/3", 0.4918], ["Cd", "1b", "1/3", "2/3", 0.695], ["Cd", "1b", "1/3", "2/3", 0.8983], ["Se", "1a", 0, 0, 0.1193], ["Se", "1a", 0, 0, 0.3145], ["Se", "1a", 0, 0, 0.5177], ["Se", "1a", 0, 0, 0.7209], ["Se", "1a", 0, 0, 0.9241], ["Se", "1b", "1/3", "2/3", 0.4161], ["Se", "1b", "1/3", "2/3", 0.6193], ["Se", "1b", "1/3", "2/3", 0.8225], ["S", "1b", "1/3", "2/3", 0.0207], ["S", "1b", "1/3", "2/3", 0.2159]], "relaxed_in": "r²SCAN+rVV10", "starting_structure": "a calculated one from the Alexandria database"}, "values": {"electron_mass_mₑ": 0.12, "electron_masses_by_direction_mₑ": {"in the ab plane": 0.12, "along c": 0.11}, "electron_density_of_states_mass_mₑ": 0.11, "effective_density_of_conduction_states_at_300_K_per_cm3": 9.4e+17, "conduction_bottom_at": "Γ", "distance_to_the_next_conduction_band_eV": 0.4, "hole_mass_mₑ": 1.2, "hole_masses_by_direction_mₑ": {"in the ab plane": 0.81, "along c": "over 50"}, "hole_density_of_states_mass_mₑ": 1.5, "effective_density_of_valence_states_at_300_K_per_cm3": 4.8e+19, "valence_top_at": "Γ", "distance_to_the_next_valence_band_eV": 0.0}, "ground_state": {"method": "r²SCAN+rVV10", "program": "dft", "energy_above_hull_meV_per_atom": 5, "magnetic_order": "none"}, "notes_on_the_results": {"notes": ["Holes, whose edge lies at Γ: 0.81 mₑ in the ab plane and 70 along c, with a harmonic mean of 1.21. Their density-of-states mass, with all bands and valleys, is 1.53 mₑ. Two bands meet at the edge.", "The remaining notes are on the crystal's structure and ground state.", "At its size, the gap in r²SCAN+rVV10 is typically 20 to 40% too narrow, by our tests, and can be under half the real one."]}, "run_times": {"this_property": ["r²SCAN+rVV10 single point with band energies, 6 runs (20 atoms, 27 k-points): from 17 s (bands at 19 k-points) to 95 s (bands at 320 k-points) on 16 vCPUs (AMD EPYC), summing to 4.9 min.", "r²SCAN+rVV10 single point with band energies (20 atoms, 27 k-points, bands at 1 k-point): 34 s on 4 vCPUs (AMD EPYC).", "BoltzTraP2, band interpolation and Boltzmann transport (20 atoms, 16 bands, 131 irreducible k-points): 8 s on 4 vCPUs (Intel Xeon).", "Together these used 81 vCPU-minutes."]}}